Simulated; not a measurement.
{"defect": "a dangling bond on Si, backed by two Si and one Ge", "passivant": "SH", "place": "0.5 Å into the Si₀.₇₅Ge₀.₂₅ from interface 1, the upper (001) face of Si₀.₇₅Ge₀.₂₅ under SiO₂", "stack": "HfO₂/SiO₂ on Si₀.₇₅Ge₀.₂₅(001)", "series": ["one dangling bond's passivants (at H104, a dangling bond on Si, backed by two Si and one Ge) in a stack of HfO₂/SiO₂ on Si₀.₇₅Ge₀.₂₅(001), by the passivant", "SH on the dangling bonds in a stack of HfO₂/SiO₂ on Si₀.₇₅Ge₀.₂₅(001)"], "model": "The clean cell has 289 atoms and is 10.9 × 10.9 Å in the plane. It repeats 16 Å of Si₀.₇₅Ge₀.₂₅, 6 Å of amorphous SiO₂, 10 Å of amorphous HfO₂ and 6 Å of amorphous SiO₂, with no vacuum. The cell is a periodic stack of 16 Å of Si₀.₇₅Ge₀.₂₅(001), at Si's r²SCAN lattice in the plane, and 10 Å of amorphous HfO₂, of about 9.5 g/cm³, with 6 Å of amorphous SiO₂ between them on each side. The alloy is ordered, and its outermost plane on each face is all Si. The channel's two faces have 24 Si–O and 4 Si–H bonds, and 2 Si–Si between their own atoms. The film has just enough oxygen to close every shell. The learned potentials NEP89 and PET-MAD melted the film and cooled it over about 160 ps, with restraints that kept the faces' chosen bonds, the layers and a small dipole, and kept it from crystallising. It was chosen from several such quenches for a clean gap and a weak field in the channel, in r²SCAN, as HfO₂/SiO₂ on Si(001), whose elements were then changed. r²SCAN made and undid 12 defects in it, to let it settle, and relaxed its atoms and its period. A real interface has many local structures, and this is only one model.", "method": "Plane-wave PAW DFT in our DFT code, with waves that fade out about a cutoff of 510 eV and end at 561, the one k-point (¼, ¼, ¼) and 0.01 eV of Gaussian smearing. The meta-GGA r²SCAN and the screened hybrid HSE06 each relaxed all the atoms, at a fixed lattice. The learned potential PET-MAD, which knows no charge, relaxed 11 starts of the bare defect and 50 with the passivant, and proposed their forms. Rough neutral single points, and then the relaxed states' orbitals, suggested which charges could be stable with the Fermi level between about -1.6 and 2.5 eV on HSE06's scale below. No charge past ±4 was tried, nor past ±2 in a cell that differs from the clean one only by an O atom or an added H. r²SCAN relaxed the likeliest forms, and any that were built by rule, with the charge +1, 0 or −1 when bare and 0 with the passivant. In each charge that the passivated one held, it also relaxed any new form among the lowest two that another learned potential found from those forms and 32 or more distortions. For the passivated defect that search had two rounds, whose starts and forms are counted together, repeats included. The second had more and other distortions, and handed up to twice as many forms to r²SCAN. HSE06 relaxed the lowest of them, and further starts. Each charge's lowest state was then solved again with a free spin and a search for lower electronic states. A charge counts only if it stays at the defect, and its periodic images are removed by this study's own solution of Komsa and Pasquarello's model for layered dielectrics. The single points are only of the charges that HSE06 holds. So small a cell can't show a shallow level. A layer's band edges are calculated apart, in the same functional on a k-mesh, and lined up by the potential at its inner atoms. They are the bulk material's, and lack a thin layer's confinement, though a monolayer's are those of the lone sheet. A crystal's have r²SCAN's shift from spin–orbit coupling, which nothing else has, and a glass's lie in the tails of its bands. No energy has vibrations or temperature.", "known_errors": "Against 10 measured activation energies of H₂'s reaction with dangling bonds and of the H's loss, with zero-point terms, HSE06 was 0.35 eV off on average (16% of their size). That missed our marks, but beat predicting no change between like cases. The others' mean misses were: HISS 0.36 eV (17%), r²SCAN 0.39 eV (18%). At the Si and Ge of a channel, its barriers counted from H₂ in the gas were on average 0.33 eV too low (21%), and its energies to free an H atom 0.48 eV too high (18%). Some of the measured barriers count from H₂ dissolved in the oxide, which could move that first error by 0.1 eV (6%) either way. Those are all in Si, SiGe, SiC or SiO₂, and no other material's, passivant's or step's energy was checked. r²SCAN's anharmonic X–H stretches were on average 2.6% from 12 measured ones, some of them on free surfaces. That failed our check, as it did no better between like cases than predicting no change. Against 10 measured levels of dangling bonds at Si and SiC under SiO₂, HSE06 was 0.58 eV off on average (28% of the gap). That failed our check, as it did no better between like cases than predicting no change. On Si its +1/0 levels were on average 0.31 eV too low (28%), and its 0/−1 levels 0.13 eV too high (12%). On SiC those of a C adatom over a second-layer C, which may not be the measured centre, were 2.01 eV too high (62%). Against 46 measured levels of main-group defects in bulk crystals, placed in the middle of such stacks' channels, HSE06 gave a value for 43, and was 0.13 eV off on average (7% of the gap). That missed our marks, but beat predicting no change between like cases. Against 24 measured levels of transition metals placed likewise, HSE06 was 0.18 eV off on average (13% of the gap). That passed our check. Against 9 measured levels in insulators, which are less surely assigned, HSE06 gave a value for 7, and was 0.54 eV off on average (8% of the insulator's calculated gap), mostly too low. That missed our marks, but beat predicting no change between like cases. Against 36 measured valence offsets at insulators, HSE06 was 0.73 eV off on average (36% of their size), mostly too low. That missed our marks, but beat predicting no change between like cases. HSE06's isotropic hyperfine couplings were a median of 22% from 9 measured ones. That missed our marks, but beat predicting no change between like cases. This stack's HSE06 barrier for holes from amorphous HfO₂ into amorphous SiO₂, as a mean over its interfaces, is 0.54 eV (53%) under the median of 2 laboratories' measurements. A 4×4 k-mesh moved r²SCAN's formation energies of seven defects by up to 0.03 eV (about 1%) in a stack on Si that is 12 Å wide, and a Si vacancy's by 0.18 eV (about 5%) in one of 11 Å. The search for forms had one round unless the method says two, and it can miss a lower one, above all in a glass. After one round, a harder search put some charge over 0.1 eV lower in r²SCAN in 18 of 70 random defects, by 0.55 eV on average (19% of those formation energies) and up to 1.3. After two, a third round did so in 8 of 50 others, by 0.47 eV on average (23% of those formation energies) and up to 1.0. A state with fewer than two unpaired electrons had our DFT code's light search for lower electronic states, and its standard one lowered none of 180 such states. In 139 defects, VASP's r²SCAN levels on the same structures differed by 0.02 eV on average (0.8% of the first layer's HSE06 gap). In 73 cases drawn at random, a wider search from another seed found a passivated form over 0.1 eV lower in r²SCAN for 21, by up to 3.44 eV (74% of its binding energy). In 69 cases, VASP's r²SCAN binding energy on the same structures differed by 0.03 eV on average (0.5%).", "notes": ["The stack was built round an H atom at this site, so a larger passivant may have less room than one that was there as the insulator grew.", "In each charge the search preferred forms in which the passivant stays as a cap on that atom. One with other bonds can be lower.", "Bare: At a level outside the gap of Si₀.₇₅Ge₀.₂₅, one of the two charges would in time give its carrier to those bands. It stays at the defect here, since this thin cell's gap is wider or its own atoms hold it.", "With the passivant: No other charge was run, as no form had an orbital at the defect that could take one in that range. This cell can't show a shallow level.", "With the passivant: The defect may have further levels in its own layer's wider gap, since a charge whose orbital lies in the bands of Si₀.₇₅Ge₀.₂₅ can't be kept on it here.", "With the passivant: In charge 0 it lies 0.9 Å into the amorphous SiO₂ from interface 1, the upper (001) face of Si₀.₇₅Ge₀.₂₅ under SiO₂."], "conventions": "Edges, levels and orbitals count from each functional's own valence edge of Si₀.₇₅Ge₀.₂₅, where that layer comes nearest to the bare defect. A built-in field makes that edge vary with depth, which moves any energy that changes the charge. A binding energy is what it takes to remove the passivant, and a reaction energy is negative where passivation gives energy off. A solid element has its r²SCAN structure, a dense k-mesh, and no spin unless it's Cr, Mn, Fe, Co or Ni. An energy at an edge or at mid-gap has the Fermi level there in Si₀.₇₅Ge₀.₂₅, and each defect in its lowest held charge. Atoms keep their numbers in the clean stack, added ones follow those, and z runs across the layers. Each near atom is at its periodic image nearest the defect, so a bond may cross the cell's edge. An IAO charge is an atom's charge in our DFT code's intrinsic atomic orbitals.", "band_edges_eV": {"HSE06": {"Si₀.₇₅Ge₀.₂₅": {"valence": 0.0, "conduction": 0.91}, "amorphous SiO₂": {"valence": -4.22, "conduction": 3.26}, "amorphous HfO₂": {"valence": -3.46, "conduction": 2.1}}, "HISS": {"Si₀.₇₅Ge₀.₂₅": {"valence": 0.0, "conduction": 1.17}, "amorphous SiO₂": {"valence": -4.73, "conduction": 3.81}, "amorphous HfO₂": {"valence": -3.91, "conduction": 2.45}}, "TASK": {"Si₀.₇₅Ge₀.₂₅": {"valence": 0.0, "conduction": 0.84}, "amorphous SiO₂": {"valence": -3.99, "conduction": 4.51}, "amorphous HfO₂": {"valence": -3.18, "conduction": 2.13}}, "r²SCAN": {"Si₀.₇₅Ge₀.₂₅": {"valence": 0.0, "conduction": 0.57}, "amorphous SiO₂": {"valence": -3.6, "conduction": 2.76}, "amorphous HfO₂": {"valence": -2.92, "conduction": 1.53}}, "G₀W₀ from HSE06, in the bulk crystal, on HSE06's scale, with no like correction to the defect's levels": {"known_error": "G₀W₀'s edges aren't shown to be better than the hybrids'. It has no vertex terms or vibrations, its gap of Si is 1.41 eV, or 26% over the 1.12 measured at room temperature, and a start from r²SCAN made seven crystals' gaps 6 to 15% narrower.", "Si₀.₇₅Ge₀.₂₅": {"valence": -0.55, "conduction": 0.63}}}, "binding_energy_eV": {"against a free SH radical": {"with both in charge 0": {"HSE06": 3.19, "HISS": 3.24, "r²SCAN": 3.28}, "at the valence edge": {"HSE06": 3.19, "HISS": 3.24, "r²SCAN": 3.28}, "at mid-gap": {"HSE06": 3.19, "HISS": 3.24, "r²SCAN": 3.28}, "at the conduction edge": {"HSE06": 2.84, "HISS": 2.96, "r²SCAN": 3.05}}}, "reaction_energy_at_mid-gap_eV": {"exchanging atoms with orthorhombic S₈ and H₂ molecules": {"HSE06": -1.84, "HISS": -2.0, "r²SCAN": -1.84}, "from H₂S, giving off 1/2 H₂": {"HSE06": -1.41, "HISS": -1.5, "r²SCAN": -1.56}}, "effect on the gap of Si₀.₇₅Ge₀.₂₅": {"bare, it has a deep level in the gap; with the passivant, it is neutral across the gap": ["HSE06", "HISS", "r²SCAN"]}, "lowest_held_charges_as_the_Fermi_level_rises_through_that_gap": {"bare": {"HSE06": ["0", "−1"], "HISS": ["0", "−1"], "TASK": ["0", "−1"], "r²SCAN": ["0", "−1"]}, "passivated": {"HSE06": ["0"], "HISS": ["0"], "r²SCAN": ["0"]}}, "charge_transition_levels_eV": {"bare": {"+1/0": {"HSE06": -0.08, "HISS": -0.05, "TASK": -0.45, "r²SCAN": -0.27}, "0/−1": {"HSE06": 0.57, "HISS": 0.9, "TASK": 0.31, "r²SCAN": 0.34}}, "passivated": "No deep level was found."}, "agreement_of_the_functionals": {"spread_of_the_binding_energy_at_mid-gap": "0.09 eV, or 3% of HSE06's binding energy", "all_give_the_reaction_with_the_elements_one_sign": true, "all_give_one_effect_on_the_gap": true}, "bare_at_mid-gap_in_HSE06": [{"charge": "0", "net_spin_moment_mu_B": 1, "atoms": [{"atom": "Si93", "bonds_angstrom": {"Si82": 2.346, "Ge87": 2.401, "Si92": 2.421}, "bond_angles_degrees": [106.7, 109.2, 112.4], "iao_charge": -0.02, "iao_charge_in_the_clean_stack": 0.09}], "largest_move_of_a_host_atom_angstrom": {"within 5 Å": 0.06, "beyond": 0.01}, "hirshfeld_spins": {"Si93": 0.59}, "hyperfine_couplings_MHz": [{"atom": "Si93", "isotope": "Si-29", "isotropic": -286.3, "principal_values": [-421.9, -219.5, -217.4]}, {"atom": "Si92", "isotope": "Si-29", "isotropic": -21.7, "principal_values": [-32.9, -17.0, -15.1]}, {"atom": "Ge79", "isotope": "Ge-73", "isotropic": -24.8, "principal_values": [-27.2, -24.0, -23.1]}, {"atom": "Ge74", "isotope": "Ge-73", "isotropic": -18.1, "principal_values": [-21.0, -16.9, -16.5]}], "localised_orbitals": [{"eV": -0.47, "spin": "up", "filling": 1.0, "share_on_the_near_atoms": 0.48, "largest_shares": {"Si93": 0.22, "Ge79": 0.04, "Si71": 0.04, "Ge87": 0.04}}, {"eV": 0.95, "spin": "down", "filling": 0.0, "share_on_the_near_atoms": 0.72, "largest_shares": {"Si93": 0.4, "Si92": 0.06}}], "included_correction_for_periodic_images_eV": 0.0}], "passivated_in_HSE06": [{"charge": "0", "net_spin_moment_mu_B": 0, "atoms": [{"atom": "S290", "bonds_angstrom": {"H291": 1.34, "Si93": 2.137}, "bond_angles_degrees": [96.5], "iao_charge": -0.27}, {"atom": "H291", "bonds_angstrom": {"S290": 1.34}, "iao_charge": 0.13}, {"atom": "Si93", "bonds_angstrom": {"S290": 2.137, "Si82": 2.368, "Ge87": 2.409, "Si92": 2.423}, "bond_angles_degrees": [99.2, 106.3, 108.3, 112.2, 112.9, 117.6], "iao_charge": 0.2, "iao_charge_in_the_clean_stack": 0.09}], "new_bonds_angstrom": {"Si93–S290": 2.14, "S290–H291": 1.34}, "largest_move_of_a_host_atom_angstrom": {"within 5 Å": 0.09, "beyond": 0.04}, "included_correction_for_periodic_images_eV": 0.0, "near_atoms_angstrom": {"S290": [-0.35, -0.1, 0.71], "H291": [0.87, 0.45, 0.69], "Si93": [-0.53, -0.35, -1.4], "Ge87": [1.48, -1.21, -2.42], "Si82": [-1.27, 1.5, -2.67], "Si92": [-2.33, -1.97, -1.44], "O289": [1.98, 1.7, 2.4], "O105": [2.62, 2.39, -0.07], "O201": [1.15, -0.6, 3.43], "O103": [-3.08, -2.04, 0.05], "Si251": [2.35, 2.92, 1.43], "O220": [0.95, 3.74, 1.34], "O120": [-2.89, 2.11, 2.01], "O214": [-3.59, -0.42, 2.07], "Si90": [-2.91, 2.68, -1.51], "Si138": [2.01, 0.76, 3.7], "O98": [-3.99, 1.55, -1.03], "Ge79": [0.12, -2.54, -4.01], "Si84": [-1.32, -3.82, -2.57], "Ge74": [-2.6, 0.28, -4.24], "Si83": [-3.94, -1.12, -2.9]}}], "hydrogen's_vibrations_in_r²SCAN": {"charge": "0", "stretches_with_only_that_bond's_atoms_moving_per_cm": [{"bond": "S290–H291", "length_angstrom": 1.342, "with_H": {"harmonic": 2692, "anharmonic_fundamental": 2599}, "with_D": {"harmonic": 1933, "anharmonic_fundamental": 1885}}]}, "run_times": ["r²SCAN relaxation in our DFT code, 5 runs (288 to 289 atoms): 197 to 394 s each on 16 vCPUs (AMD EPYC).", "search of the defect's forms with the learned potential PET-MAD, 3 runs (288 to 290 atoms): 235 to 441 s each on 16 vCPUs (Intel Xeon).", "r²SCAN single point with a search for lower states in our DFT code, 4 runs (288 to 289 atoms): 213 to 533 s each on 32 vCPUs (AMD EPYC).", "r²SCAN rough single points on the proposed forms in our DFT code, 5 runs (288 to 290 atoms): 69 to 599 s each on 16 vCPUs (AMD EPYC, Intel Xeon, Intel Xeon 6975P-C).", "r²SCAN relaxation in our DFT code, 3 runs (288 atoms): 204 to 219 s each on 32 vCPUs (AMD EPYC).", "HSE06 relaxation in our DFT code (289 atoms): 642 s on 32 vCPUs (AMD EPYC).", "HSE06 single point with a search for lower states in our DFT code, 4 runs (288 to 289 atoms): 69 to 87 s each on one H200.", "HSE06 relaxation in our DFT code, 3 runs (288 atoms): 26 to 40 s each on one H200.", "HISS single point with a search for lower states in our DFT code, 3 runs (288 atoms): 90 to 106 s each on one H200.", "HISS single point with a search for lower states in our DFT code, 2 runs (289 to 290 atoms): 99 to 105 s each on one H100.", "TASK single point with a search for lower states in our DFT code, 4 runs (288 to 289 atoms): 205 to 463 s each on 32 vCPUs (AMD EPYC).", "r²SCAN relaxation in our DFT code, 5 runs (290 atoms): 19 to 33 s each on one H100.", "relaxations with a learned potential, and not DFT, 2 runs (290 atoms): 7 to 8 s each on one shared H100.", "r²SCAN single point with a search for lower states in our DFT code (290 atoms): 23 s on one H100.", "HSE06 relaxation in our DFT code (290 atoms): 27 s on one H100.", "HSE06 single point with a search for lower states in our DFT code (290 atoms): 86 s on one H100.", "r²SCAN displacements of hydrogen in our DFT code (290 atoms): 902 s on 16 vCPUs (AMD EPYC 9755)."]}